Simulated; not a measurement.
{"formula": "Tl2Np3TeO12", "space_group": "P-1", "property": "Bader charges", "method": {"name": "r²SCAN+U (U = 1 eV on Np), with Bader's analysis of the density", "program": "our DFT code", "known_error": "In our tests on over 100 crystals, our DFT code's and VASP's mean charges of an element differed by 0.01 e in the median, and by about 0.3 e at most, in perchlorates, where our DFT code's match a calculation with all the electrons."}, "notes": ["Sites are numbered by element in the order of the structure's list, and are given only where an element's atoms differ by 0.05 e or more.", "A Bader charge is not an oxidation state: in a salt it's usually smaller, and in an alloy it also counts how the atoms share the space.", "Our own script averages the atoms' charges, and gives any maximum of the density on a bond between two like atoms of a non-metal or metalloid to those atoms.", "The values leave out spin–orbit coupling.", "The remaining notes are on the crystal's structure and ground state.", "The ground state's moments on neptunium are the spins alone, without the orbital moments that spin–orbit coupling brings. The real moments on neptunium, and their order, may be quite different, or they may vanish.", "With spin–orbit coupling a gap in r²SCAN+U is usually too narrow, so it needn't be nearer the real one than the gap without.", "r²SCAN+U can choose the wrong magnetic order, or give one to a crystal that really has none.", "With a U, an order of the f orbitals can distort a crystal far more than it really does."], "caution": "The crystal's structure or ground state is in some doubt; see the notes after the results.", "values": {"mean_charges_e": {"Tl": 0.82, "Np": 2.8, "Te": 3.46, "O": -1.13}, "charges_of_unlike_sites_e": {"Np1": 2.76, "Np2": 2.9, "Np3": 2.75, "O1": -1.05, "O2": -1.08, "O3": -1.21, "O4": -1.02, "O5": -1.23, "O6": -1.15}, "mean_basin_volumes_Å3": {"Tl": 36.2, "Np": 15.3, "Te": 8.5, "O": 16.3}}, "structure": {"cell": {"a": 7.725, "b": 7.733, "c": 7.855, "alpha": 61.58, "beta": 60.83, "gamma": 61.85}, "sites": [["Tl", "2i", 0.1889, 0.7201, 0.4553], ["Np", "1a", 0, 0, 0], ["Np", "1e", 0.5, 0.5, 0], ["Np", "1f", 0.5, 0, 0.5], ["Te", "1d", 0.5, 0, 0], ["O", "2i", 0.1685, 0.7078, 0.0685], ["O", "2i", 0.2062, 0.0567, 0.6562], ["O", "2i", 0.2089, 0.0523, 0.0727], ["O", "2i", 0.4381, 0.3466, 0.2829], ["O", "2i", 0.4495, 0.9346, 0.2852], ["O", "2i", 0.4531, 0.2909, 0.9409]], "relaxed_in": "r²SCAN+U (U = 1 eV on Np)", "starting_structure": "a calculated one from the Alexandria database"}, "ground_state": {"method": "r²SCAN+U", "program": "our DFT code", "energy_above_hull_meV_per_atom": 48, "magnetic_order": "ferrimagnetic"}, "notes_on_the_results": {"notes": ["The basins leave out 6% of the cell, where the density is under 0.001 electrons per bohr³.", "The remaining notes are on the crystal's structure and ground state.", "The crystal's relaxation moved far from the starting structure.", "The crystal's relaxation began in space group R-3m with 18 atoms in the primitive cell, and didn't keep that symmetry.", "In rougher runs, whose k-points may differ, another magnetic order lies only 1.2 meV per Np below the one that is given, and has a gap in r²SCAN+U that is about 0.3 eV wider."]}, "run_times": {"this_property": ["Our DFT code, r²SCAN+U single point with Bader charges (18 atoms, 128 k-points, spin-polarised): 56 s on 16 vCPUs (AMD EPYC)."]}}